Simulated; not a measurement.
{"material": "amorphous La₁O₁.₂₉N₀.₁₄ on InP", "family": "amorphous insulators on silicon, germanium and other cubic channels", "design": {"channel": "InP", "host": "La", "guest": null, "share": 0.3, "nitrogen": 0.1}, "what": "one periodic stack of amorphous La₁O₁.₂₉N₀.₁₄ and InP(001), with two interfaces", "formula": "In48La52N8O78P40", "method": "A stack is periodic, with two abrupt interfaces on InP(001), and has no native oxide, interlayer, hydrogen or fixed charge. Both of the channel's faces end in In. The insulator has just enough extra anions to take the electrons of the faces' cut bonds. The insulator was melted and quenched between the faces by the learned potential PET-MAD, with every mass set to 25 u, under restraints that keep the channel whole, its back bonds free of anions, the anions apart and the film unpolarised. Then r²SCAN relaxed it for up to about eight steps at one k-point, with the channel's inner planes held, and lined up the two sides by the potentials at their atoms. The insulator's edges are medians over 6 cells of the glass alone, which PET-MAD quenched and r²SCAN relaxed. They are from PBE0 with 1/ε∞ of exact exchange, in one snapshot of PET-MAD's zero-point and 300 K vibrations. The channel's edges are HSE06's at r²SCAN's lattice, with the valence edge raised as spin–orbit coupling raises r²SCAN's. The code is our DFT code, but for the channel's lattice and spin–orbit shift and the glass's ε∞, which are VASP's.", "check_against_measurements": {"summary": "This method failed its check, against internal photoemission from one group on 12 channels and photoemission from seven groups on silicon. Between channels, a change in the insulator's conduction edge over the channel's valence edge was 0.68 eV off (root mean square), where 0.5 was allowed and predicting no change gives 0.70. A change of insulator was 0.69 eV off for electrons, against 0.64, and 0.87 for holes, against 0.92. Without silica, both were about twice as far off as predicting no change. Against internal photoemission, the conduction edges of insulators other than silica lay 0.5 eV too low on silicon, on average, and 0.5 eV too high on germanium. Barriers for holes were 0.7 eV too high on average, and Al₂O₃'s and HfO₂'s on silicon 0.9 to 2.3 eV too high. Nine of the alloy channels weren't compared, SiGe among them. The channel's gap, which the barrier for electrons subtracts, is unchecked, as are the density, the permittivity and the bonds.", "properties": {}}, "caveats": ["The potential feels no long-range field, and it sets where the ions near the interface end up, and so the interface's dipole. Melting eight pairs again in r²SCAN moved their mean barriers by up to 0.7 eV, and the standard errors leave that out.", "A stack has a gap if r²SCAN gives it over 0.3 eV at its one k-point. The others are averaged in, and the mean is unsound if they are the majority.", "By our own rule, a cell is partly crystallised if its cations' strongest Bragg peak is over half a perfect crystal's. Glassy ones have 0.15 to 0.4 of it, and some lie between.", "The hybrid's gaps of these glasses can miss those of real films by about 2 eV either way. Silica's is 9.9 eV against a measured 8.9 (Afanas'ev and Stesmans, 2000)."], "this_stack": {"electron_barrier_ev": 2.122, "hole_barrier_ev": 0.467, "r2scan_gap_at_one_k_point_ev": 1.19}, "mean_of_all_stacks": {"electron_barrier_ev": 2.099, "hole_barrier_ev": 0.49, "percent_with_a_gap": 80.0}, "partly_crystallised": false, "strongest_bragg_peak_of_the_cations": 0.323, "mean_atom_of_the_channel_faces": {"bonds_to_insulator_anions": 1.938, "bonds_to_insulator_cations": 0.0, "bonds_along_the_face": 0.0, "share_with_under_four_bonds": 0.125}, "largest_force_left_ev_angstrom": 0.344, "quench_ps": 13.8, "structure_from_learned_potential": {"lattice_angstrom": [[11.81, 0.0, 0.0], [0.0, 11.81, 0.0], [0.0, 0.0, 35.521]], "sites_fractional": [["In", 0.9944, 0.9842, 0.4206], ["In", 0.2743, 0.2769, 0.4302], ["In", 0.0326, 0.5127, 0.4189], ["In", 0.2434, 0.7327, 0.4104], ["In", 0.474, 0.975, 0.4114], ["In", 0.7883, 0.2738, 0.4115], ["In", 0.5112, 0.4835, 0.4101], ["In", 0.7818, 0.7728, 0.4073], ["P", 0.1414, 0.3696, 0.3791], ["P", 0.37, 0.1327, 0.3786], ["P", 0.1244, 0.8784, 0.3745], ["P", 0.3847, 0.6171, 0.3728], ["P", 0.6388, 0.3646, 0.3709], ["P", 0.8895, 0.1205, 0.3752], ["P", 0.6274, 0.8764, 0.3736], ["P", 0.8837, 0.6168, 0.3749], ["In", 0.0101, 0.2535, 0.3338], ["In", 0.25, 0.0052, 0.3336], ["In", 0.0026, 0.7525, 0.3322], ["In", 0.2512, 0.4971, 0.3328], ["In", 0.497, 0.244, 0.3327], ["In", 0.7551, 0.0065, 0.332], ["In", 0.5008, 0.7485, 0.3315], ["In", 0.753, 0.5032, 0.3312], ["P", 0.125, 0.125, 0.2909], ["P", 0.375, 0.375, 0.2909], ["P", 0.125, 0.625, 0.2909], ["P", 0.375, 0.875, 0.2909], ["P", 0.625, 0.125, 0.2909], ["P", 0.875, 0.375, 0.2909], ["P", 0.625, 0.625, 0.2909], ["P", 0.875, 0.875, 0.2909], ["In", 0.0, 0.0, 0.2494], ["In", 0.25, 0.25, 0.2494], ["In", 0.0, 0.5, 0.2494], ["In", 0.25, 0.75, 0.2494], ["In", 0.5, 0.0, 0.2494], ["In", 0.75, 0.25, 0.2494], ["In", 0.5, 0.5, 0.2494], ["In", 0.75, 0.75, 0.2494], ["P", 0.125, 0.375, 0.2078], ["P", 0.375, 0.125, 0.2078], ["P", 0.125, 0.875, 0.2078], ["P", 0.375, 0.625, 0.2078], ["P", 0.625, 0.375, 0.2078], ["P", 0.875, 0.125, 0.2078], ["P", 0.625, 0.875, 0.2078], ["P", 0.875, 0.625, 0.2078], ["In", 0.0, 0.25, 0.1662], ["In", 0.25, 0.0, 0.1662], ["In", 0.0, 0.75, 0.1662], ["In", 0.25, 0.5, 0.1662], ["In", 0.5, 0.25, 0.1662], ["In", 0.75, 0.0, 0.1662], ["In", 0.5, 0.75, 0.1662], ["In", 0.75, 0.5, 0.1662], ["P", 0.125, 0.125, 0.1247], ["P", 0.375, 0.375, 0.1247], ["P", 0.125, 0.625, 0.1247], ["P", 0.375, 0.875, 0.1247], ["P", 0.625, 0.125, 0.1247], ["P", 0.875, 0.375, 0.1247], ["P", 0.625, 0.625, 0.1247], ["P", 0.875, 0.875, 0.1247], ["In", 0.9933, 0.0066, 0.0838], ["In", 0.2483, 0.2539, 0.0832], ["In", 0.0064, 0.4998, 0.0816], ["In", 0.25, 0.7483, 0.0811], ["In", 0.4958, 0.0006, 0.0834], ["In", 0.7531, 0.2487, 0.0845], ["In", 0.4925, 0.5062, 0.0831], ["In", 0.7464, 0.7571, 0.0824], ["P", 0.1307, 0.3742, 0.0371], ["P", 0.3871, 0.1406, 0.0423], ["P", 0.1183, 0.8827, 0.0407], ["P", 0.3716, 0.6195, 0.0341], ["P", 0.6259, 0.375, 0.0448], ["P", 0.8717, 0.1316, 0.0397], ["P", 0.6084, 0.8723, 0.0392], ["P", 0.8976, 0.6483, 0.0404], ["In", 0.0117, 0.2399, 0.9958], ["In", 0.2389, 0.0345, 0.0075], ["In", 0.9463, 0.8376, 0.9967], ["In", 0.2854, 0.4511, 0.9913], ["In", 0.5088, 0.2651, 0.9963], ["In", 0.7164, 0.0244, 0.0022], ["In", 0.5293, 0.7148, 0.9934], ["In", 0.7467, 0.5237, 0.0179], ["O", 0.6577, 0.3243, 0.8852], ["N", 0.3134, 0.8596, 0.797], ["O", 0.4762, 0.9188, 0.7032], ["O", 0.6871, 0.9038, 0.5473], ["La", 0.2967, 0.9057, 0.7335], ["O", 0.1897, 0.5537, 0.543], ["La", 0.7212, 0.029, 0.4953], ["La", 0.0257, 0.4621, 0.9104], ["N", 0.8111, 0.9117, 0.9704], ["La", 0.163, 0.3523, 0.6573], ["La", 0.3374, 0.5751, 0.901], ["O", 0.1539, 0.5194, 0.6954], ["La", 0.4069, 0.1043, 0.6755], ["O", 0.8367, 0.5471, 0.7871], ["N", 0.406, 0.3598, 0.9589], ["O", 0.4175, 0.3827, 0.4474], ["N", 0.2679, 0.7966, 0.8994], ["O", 0.4947, 0.722, 0.9353], ["O", 0.3348, 0.0905, 0.8937], ["O", 0.3444, 0.102, 0.7478], ["O", 0.6629, 0.6074, 0.9769], ["O", 0.8527, 0.5203, 0.8924], ["O", 0.0698, 0.0292, 0.5821], ["O", 0.6853, 0.8715, 0.7986], ["La", 0.2036, 0.7564, 0.9599], ["O", 0.0013, 0.343, 0.7461], ["O", 0.6463, 0.128, 0.7328], ["La", 0.6646, 0.5557, 0.7357], ["O", 0.8063, 0.2116, 0.8215], ["La", 0.459, 0.1905, 0.4945], ["La", 0.798, 0.4111, 0.8389], ["La", 0.399, 0.8653, 0.4961], ["O", 0.1729, 0.5521, 0.779], ["La", 0.8375, 0.7653, 0.6691], ["O", 0.3475, 0.6323, 0.628], ["O", 0.5316, 0.009, 0.4662], ["O", 0.6072, 0.1384, 0.5381], ["O", 0.1798, 0.2088, 0.8082], ["O", 0.9829, 0.7864, 0.7987], ["O", 0.3846, 0.6349, 0.8411], ["O", 0.4479, 0.7038, 0.5292], ["La", 0.6804, 0.7076, 0.5696], ["La", 0.8073, 0.4377, 0.6476], ["La", 0.9775, 0.9207, 0.7491], ["O", 0.6656, 0.7477, 0.7027], ["O", 0.5605, 0.8078, 0.6093], ["La", 0.9492, 0.2325, 0.4907], ["O", 0.9551, 0.5796, 0.5018], ["O", 0.7611, 0.1942, 0.4624], ["O", 0.2081, 0.8398, 0.5159], ["O", 0.6563, 0.5321, 0.5339], ["La", 0.6484, 0.0607, 0.8352], ["La", 0.6454, 0.926, 0.7365], ["La", 0.4324, 0.9059, 0.9141], ["O", 0.1955, 0.5517, 0.9511], ["O", 0.0599, 0.184, 0.6507], ["O", 0.6362, 0.1597, 0.9704], ["O", 0.4583, 0.3562, 0.5341], ["La", 0.3327, 0.543, 0.7382], ["La", 0.9807, 0.5848, 0.5719], ["N", 0.3471, 0.3016, 0.6843], ["O", 0.1274, 0.1253, 0.9732], ["O", 0.025, 0.8014, 0.6908], ["O", 0.0881, 0.2483, 0.5393], ["La", 0.0366, 0.7496, 0.4888], ["La", 0.4857, 0.773, 0.8147], ["La", 0.4865, 0.7417, 0.6679], ["La", 0.7939, 0.4993, 0.4858], ["La", 0.8089, 0.7216, 0.82], ["O", 0.2727, 0.3745, 0.6053], ["O", 0.8709, 0.0975, 0.5329], ["O", 0.5121, 0.6161, 0.7711], ["La", 0.8971, 0.9324, 0.5699], ["O", 0.137, 0.9876, 0.8498], ["O", 0.1019, 0.71, 0.6022], ["O", 0.6558, 0.5854, 0.8467], ["O", 0.3151, 0.7244, 0.7055], ["O", 0.3819, 0.0274, 0.5354], ["La", 0.8148, 0.245, 0.7535], ["O", 0.9586, 0.0985, 0.8993], ["O", 0.0019, 0.3543, 0.8545], ["O", 0.0407, 0.8455, 0.9434], ["N", 0.2639, 0.2078, 0.4843], ["O", 0.6467, 0.3789, 0.7731], ["O", 0.8203, 0.9456, 0.7106], ["La", 0.001, 0.1552, 0.8373], ["La", 0.6671, 0.3215, 0.5636], ["La", 0.2035, 0.4128, 0.8257], ["O", 0.7805, 0.7681, 0.8818], ["O", 0.984, 0.418, 0.6139], ["O", 0.8625, 0.9548, 0.6319], ["La", 0.8648, 0.9227, 0.9095], ["O", 0.156, 0.5606, 0.8695], ["O", 0.8137, 0.6376, 0.6138], ["La", 0.1684, 0.6849, 0.664], ["O", 0.9701, 0.1085, 0.77], ["O", 0.3641, 0.849, 0.4328], ["O", 0.0398, 0.044, 0.4726], ["O", 0.371, 0.3967, 0.7797], ["La", 0.9705, 0.2221, 0.5904], ["O", 0.5676, 0.098, 0.6355], ["O", 0.5081, 0.5448, 0.6921], ["O", 0.9326, 0.3213, 0.9512], ["O", 0.8452, 0.5703, 0.6982], ["O", 0.7869, 0.2378, 0.6103], ["O", 0.2982, 0.9348, 0.9633], ["N", 0.3689, 0.4019, 0.8675], ["La", 0.2451, 0.3679, 0.5429], ["La", 0.0009, 0.5337, 0.7464], ["La", 0.7494, 0.1162, 0.6615], ["O", 0.7919, 0.2878, 0.6899], ["La", 0.1542, 0.021, 0.9145], ["O", 0.9066, 0.3867, 0.4403], ["La", 0.4415, 0.4365, 0.6413], ["O", 0.6131, 0.5508, 0.4528], ["O", 0.7133, 0.0511, 0.8936], ["O", 0.8938, 0.7546, 0.5456], ["La", 0.6911, 0.6223, 0.9101], ["La", 0.54, 0.9946, 0.5812], ["O", 0.4935, 0.9403, 0.8522], ["N", 0.1252, 0.6455, 0.4427], ["La", 0.2768, 0.6988, 0.57], ["O", 0.282, 0.978, 0.6517], ["La", 0.1806, 0.7643, 0.8381], ["La", 0.3204, 0.0537, 0.8261], ["La", 0.176, 0.0555, 0.5234], ["La", 0.4855, 0.5275, 0.5019], ["La", 0.4866, 0.2441, 0.7577], ["La", 0.1419, 0.1942, 0.7456], ["O", 0.6247, 0.4242, 0.6177], ["O", 0.1275, 0.012, 0.7193], ["O", 0.4954, 0.1728, 0.8185], ["O", 0.8376, 0.356, 0.5292], ["La", 0.5074, 0.4699, 0.8227], ["La", 0.0918, 0.9936, 0.6505], ["La", 0.7766, 0.217, 0.9226], ["La", 0.4515, 0.2633, 0.9006], ["O", 0.8776, 0.8619, 0.4455]]}, "structure_after_r2scan": {"lattice_angstrom": [[11.81, 0.0, 0.0], [0.0, 11.81, 0.0], [0.0, 0.0, 35.521]], "sites_fractional": [["In", 0.9896, 0.9822, 0.4193], ["In", 0.2628, 0.2762, 0.4297], ["In", 0.0222, 0.5143, 0.4278], ["In", 0.2439, 0.7277, 0.409], ["In", 0.4685, 0.9717, 0.4112], ["In", 0.7761, 0.2618, 0.4111], ["In", 0.5036, 0.4772, 0.4083], ["In", 0.7797, 0.7702, 0.4048], ["P", 0.1297, 0.3755, 0.3812], ["P", 0.3658, 0.1314, 0.3786], ["P", 0.1226, 0.8754, 0.3744], ["P", 0.3834, 0.6143, 0.3708], ["P", 0.6351, 0.3617, 0.3698], ["P", 0.8865, 0.1176, 0.3742], ["P", 0.624, 0.8762, 0.3731], ["P", 0.8848, 0.6126, 0.3755], ["In", 0.0094, 0.2542, 0.3347], ["In", 0.2485, 0.0036, 0.3339], ["In", 0.0003, 0.7495, 0.3326], ["In", 0.2457, 0.4929, 0.3335], ["In", 0.4934, 0.2408, 0.3327], ["In", 0.7527, 0.0041, 0.3318], ["In", 0.5001, 0.7475, 0.3312], ["In", 0.7524, 0.5022, 0.3317], ["P", 0.125, 0.125, 0.2909], ["P", 0.375, 0.375, 0.2909], ["P", 0.125, 0.625, 0.2909], ["P", 0.375, 0.875, 0.2909], ["P", 0.625, 0.125, 0.2909], ["P", 0.875, 0.375, 0.2909], ["P", 0.625, 0.625, 0.2909], ["P", 0.875, 0.875, 0.2909], ["In", 0.0, 0.0, 0.2494], ["In", 0.25, 0.25, 0.2494], ["In", 0.0, 0.5, 0.2494], ["In", 0.25, 0.75, 0.2494], ["In", 0.5, 0.0, 0.2494], ["In", 0.75, 0.25, 0.2494], ["In", 0.5, 0.5, 0.2494], ["In", 0.75, 0.75, 0.2494], ["P", 0.125, 0.375, 0.2078], ["P", 0.375, 0.125, 0.2078], ["P", 0.125, 0.875, 0.2078], ["P", 0.375, 0.625, 0.2078], ["P", 0.625, 0.375, 0.2078], ["P", 0.875, 0.125, 0.2078], ["P", 0.625, 0.875, 0.2078], ["P", 0.875, 0.625, 0.2078], ["In", 0.0, 0.25, 0.1662], ["In", 0.25, 0.0, 0.1662], ["In", 0.0, 0.75, 0.1662], ["In", 0.25, 0.5, 0.1662], ["In", 0.5, 0.25, 0.1662], ["In", 0.75, 0.0, 0.1662], ["In", 0.5, 0.75, 0.1662], ["In", 0.75, 0.5, 0.1662], ["P", 0.125, 0.125, 0.1247], ["P", 0.375, 0.375, 0.1247], ["P", 0.125, 0.625, 0.1247], ["P", 0.375, 0.875, 0.1247], ["P", 0.625, 0.125, 0.1247], ["P", 0.875, 0.375, 0.1247], ["P", 0.625, 0.625, 0.1247], ["P", 0.875, 0.875, 0.1247], ["In", 0.9921, 0.0074, 0.0837], ["In", 0.2456, 0.2555, 0.0828], ["In", 0.0019, 0.5035, 0.0807], ["In", 0.2474, 0.7493, 0.0809], ["In", 0.4934, 0.002, 0.0833], ["In", 0.7487, 0.2534, 0.0842], ["In", 0.4921, 0.5064, 0.0828], ["In", 0.745, 0.7574, 0.0814], ["P", 0.1212, 0.372, 0.0382], ["P", 0.3829, 0.1406, 0.0421], ["P", 0.1125, 0.8815, 0.041], ["P", 0.3628, 0.6144, 0.0366], ["P", 0.6226, 0.3778, 0.0432], ["P", 0.8648, 0.1301, 0.0416], ["P", 0.603, 0.8713, 0.0397], ["P", 0.8909, 0.6492, 0.0379], ["In", 0.9967, 0.2402, 0.9969], ["In", 0.2304, 0.0358, 0.008], ["In", 0.9386, 0.842, 0.9958], ["In", 0.2714, 0.4507, 0.9916], ["In", 0.5001, 0.268, 0.9953], ["In", 0.7085, 0.0281, 0.0033], ["In", 0.5119, 0.7161, 0.9956], ["In", 0.7377, 0.5283, 0.013], ["O", 0.6226, 0.3224, 0.8851], ["N", 0.2725, 0.8539, 0.7986], ["O", 0.4426, 0.9137, 0.7048], ["O", 0.6715, 0.8875, 0.5464], ["La", 0.2617, 0.8977, 0.7344], ["O", 0.1554, 0.5524, 0.5446], ["La", 0.7061, 0.0201, 0.4952], ["La", 0.0032, 0.4617, 0.9121], ["N", 0.801, 0.916, 0.971], ["La", 0.1395, 0.3422, 0.6544], ["La", 0.3084, 0.5733, 0.9], ["O", 0.1288, 0.5074, 0.6922], ["La", 0.3766, 0.0913, 0.6735], ["O", 0.8216, 0.5485, 0.7841], ["N", 0.3912, 0.359, 0.9595], ["O", 0.4084, 0.3783, 0.4456], ["N", 0.2434, 0.8058, 0.8972], ["O", 0.4407, 0.7275, 0.9432], ["O", 0.3055, 0.0908, 0.8931], ["O", 0.3093, 0.0944, 0.7493], ["O", 0.6424, 0.6111, 0.9746], ["O", 0.8216, 0.5026, 0.8973], ["O", 0.0508, 0.0194, 0.5804], ["O", 0.6502, 0.8603, 0.7961], ["La", 0.1964, 0.7579, 0.9578], ["O", 0.9694, 0.3354, 0.7445], ["O", 0.6156, 0.1173, 0.7491], ["La", 0.6329, 0.5518, 0.7347], ["O", 0.7804, 0.2126, 0.823], ["La", 0.4451, 0.1831, 0.4935], ["La", 0.788, 0.4121, 0.8371], ["La", 0.3839, 0.857, 0.4956], ["O", 0.1416, 0.5425, 0.7763], ["La", 0.8057, 0.7532, 0.667], ["O", 0.3163, 0.6275, 0.6274], ["O", 0.5193, 0.0013, 0.4665], ["O", 0.5918, 0.1307, 0.5377], ["O", 0.1462, 0.2049, 0.8073], ["O", 0.9479, 0.8031, 0.8025], ["O", 0.4382, 0.6357, 0.8566], ["O", 0.4281, 0.6933, 0.5296], ["La", 0.6447, 0.6944, 0.5688], ["La", 0.7806, 0.4206, 0.6466], ["La", 0.9409, 0.9155, 0.7473], ["O", 0.6354, 0.7415, 0.7017], ["O", 0.5312, 0.7984, 0.6083], ["La", 0.9338, 0.2235, 0.4892], ["O", 0.9431, 0.5716, 0.4797], ["O", 0.7405, 0.187, 0.4623], ["O", 0.1938, 0.8396, 0.516], ["O", 0.6367, 0.521, 0.5314], ["La", 0.6172, 0.0713, 0.8316], ["La", 0.6156, 0.9216, 0.7352], ["La", 0.408, 0.9066, 0.9109], ["O", 0.1728, 0.5469, 0.9535], ["O", 0.032, 0.1742, 0.6492], ["O", 0.6314, 0.1633, 0.9722], ["O", 0.4415, 0.3514, 0.5319], ["La", 0.3031, 0.5338, 0.7369], ["La", 0.9625, 0.5767, 0.5718], ["N", 0.3226, 0.2911, 0.6832], ["O", 0.1142, 0.1263, 0.9758], ["O", 0.986, 0.7763, 0.6944], ["O", 0.072, 0.2438, 0.538], ["La", 0.0278, 0.7514, 0.4842], ["La", 0.4538, 0.7735, 0.8141], ["La", 0.4535, 0.7376, 0.6677], ["La", 0.775, 0.4885, 0.4825], ["La", 0.7772, 0.7189, 0.8187], ["O", 0.2535, 0.3606, 0.6022], ["O", 0.8574, 0.0845, 0.532], ["O", 0.4766, 0.6087, 0.7731], ["La", 0.8876, 0.9093, 0.5666], ["O", 0.103, 0.9866, 0.8512], ["O", 0.0726, 0.7131, 0.6022], ["O", 0.6591, 0.5621, 0.8417], ["O", 0.2829, 0.7182, 0.7055], ["O", 0.3666, 0.0203, 0.5344], ["La", 0.7804, 0.2397, 0.7532], ["O", 0.9306, 0.0948, 0.9004], ["O", 0.9824, 0.3502, 0.8571], ["O", 0.0257, 0.8455, 0.9434], ["N", 0.2508, 0.2064, 0.4835], ["O", 0.6181, 0.3761, 0.7696], ["O", 0.7875, 0.9482, 0.7061], ["La", 0.9724, 0.1486, 0.8368], ["La", 0.6472, 0.3188, 0.561], ["La", 0.1717, 0.4091, 0.8245], ["O", 0.7454, 0.7573, 0.8822], ["O", 0.9608, 0.4115, 0.6136], ["O", 0.8491, 0.9422, 0.6276], ["La", 0.8314, 0.9195, 0.9085], ["O", 0.1309, 0.5644, 0.869], ["O", 0.7902, 0.6402, 0.6097], ["La", 0.1378, 0.6778, 0.6638], ["O", 0.9375, 0.1006, 0.7698], ["O", 0.3606, 0.8454, 0.432], ["O", 0.0306, 0.036, 0.4721], ["O", 0.3418, 0.3927, 0.7801], ["La", 0.9482, 0.2127, 0.5874], ["O", 0.5454, 0.0782, 0.6368], ["O", 0.4772, 0.5405, 0.6912], ["O", 0.9162, 0.3207, 0.9532], ["O", 0.8077, 0.5574, 0.695], ["O", 0.7649, 0.2325, 0.608], ["O", 0.2828, 0.9397, 0.9629], ["N", 0.337, 0.4048, 0.8668], ["La", 0.2249, 0.3658, 0.5404], ["La", 0.9724, 0.5267, 0.7417], ["La", 0.7337, 0.1012, 0.6569], ["O", 0.754, 0.2685, 0.6885], ["La", 0.1277, 0.022, 0.9166], ["O", 0.8924, 0.3693, 0.4399], ["La", 0.4167, 0.4286, 0.6403], ["O", 0.6005, 0.547, 0.4515], ["O", 0.6879, 0.0511, 0.8916], ["O", 0.8978, 0.7333, 0.5365], ["La", 0.6532, 0.6046, 0.9052], ["La", 0.5236, 0.9852, 0.5801], ["O", 0.4653, 0.9472, 0.8483], ["N", 0.1398, 0.6403, 0.4448], ["La", 0.2506, 0.6983, 0.5701], ["O", 0.2536, 0.9634, 0.6505], ["La", 0.1306, 0.7842, 0.8392], ["La", 0.2901, 0.0535, 0.8257], ["La", 0.1623, 0.0492, 0.5237], ["La", 0.4674, 0.5202, 0.499], ["La", 0.4505, 0.2405, 0.757], ["La", 0.1078, 0.1856, 0.7443], ["O", 0.5997, 0.4188, 0.6155], ["O", 0.0933, 0.0013, 0.7177], ["O", 0.4603, 0.184, 0.8209], ["O", 0.8272, 0.3528, 0.5285], ["La", 0.4873, 0.462, 0.8226], ["La", 0.0626, 0.984, 0.6481], ["La", 0.756, 0.2196, 0.9195], ["La", 0.4235, 0.2632, 0.8979], ["O", 0.8728, 0.8606, 0.4432]]}, "definitions": "The barrier for holes is the channel's valence edge less the insulator's, and that for electrons is the insulator's conduction edge less the channel's. By our own rule, the glass's valence edge passes over one filled level for every 20 anions, which in oxides usually puts it 0.2 to 0.7 eV under the highest, and with nitrogen can put it further. Its conduction edge passes over up to as many empty levels that are spread over fewer than ten atoms.", "run_times": ["r²SCAN and HSE06 on the channel's crystal in our DFT code (8 atoms): 28 s on 16 vCPUs (AMD EPYC).", "melt, quench and vibrations of the glass with PET-MAD, 6 runs (90 atoms): 1,530 to 3,086 s each on 4 vCPUs (AMD EPYC).", "r²SCAN relaxation of the glass in our DFT code, 6 runs (90 atoms): 169 to 448 s each on 16 vCPUs (AMD EPYC, Intel Xeon).", "levels of the glass in our DFT code, once with HSE06 and twice with dielectric-dependent PBE0, 6 runs (90 atoms): 265 to 980 s each on 16 vCPUs (AMD EPYC, Intel Xeon).", "melt and quench of the insulator on the channel with PET-MAD, 10 runs (226 atoms): 437 to 1,526 s each on 16 vCPUs (AMD EPYC, Intel Xeon).", "r²SCAN relaxation of the stack in our DFT code, 10 runs (226 atoms): 283 to 969 s each on 16 vCPUs (AMD EPYC, Intel Xeon)."]}